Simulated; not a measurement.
{"formula": "PdAu6Sn", "space_group": "Amm2", "property": "plasma frequency and Fermi velocity", "method": {"name": "r²SCAN", "program": "The DFT code and BoltzTraP2 26.3.1", "known_error": "In our tests on 28 metals, its plasma frequencies missed the measured ones by 13% in the median and were mostly too high, most of all in the magnets Fe and FeSn, at 1.7 and 2.6 times the measured."}, "notes": ["BoltzTraP2 interpolated the bands from 1704 irreducible k-points. The sums over the Fermi surface are at 300 K, without spin–orbit coupling. The plasma frequency is Drude's, unscreened. All electrons are taken to have one mean free path λ, which isn't calculated. Correlations that make electrons heavier are left out."], "values": {"plasma_frequency_eV": 5.76, "rms_fermi_velocity_1e5_m_per_s": 8.07, "resistivity_times_mean_free_path_1e-16_ohm_m2": 13.0, "lowest_plasma_frequency_eV": 5.02, "highest_plasma_frequency_eV": 6.65, "resistivity_times_mean_free_path_along_best_axis_1e-16_ohm_m2": 10.1, "resistivity_times_mean_free_path_along_worst_axis_1e-16_ohm_m2": 15.4}, "structure": {"cell": {"a": 4.906, "b": 5.696, "c": 10.159}, "sites": [["Pd", "2a", 0, 0, 0], ["Au", "2b", 0.5, 0, 0.1628], ["Au", "2b", 0.5, 0, 0.6667], ["Au", "4d", 0, 0.2498, 0.2495], ["Au", "4e", 0.5, 0.2465, 0.915], ["Sn", "2a", 0, 0, 0.4988]], "relaxed_in": "r²SCAN", "starting_structure": "a calculated one from the Alexandria database"}, "ground_state": {"method": "r²SCAN", "program": "dft", "energy_above_hull_meV_per_atom": 53, "magnetic_order": "none"}, "notes_on_the_results": {"notes": ["The plasma frequency is 6.65 eV along a, 5.49 along b and 5.02 along c, with a root mean square of 5.76. On their own k-mesh, these sums have 0.35 states per eV and atom at the Fermi level.", "The resistivity times λ is 10.1 × 10⁻¹⁶ Ω m² along a, 15.0 along b and 15.4 along c, with a harmonic mean of 13.0."]}, "run_times": {"this_property": ["r²SCAN single point with band energies (8 atoms, 336 k-points, bands at 92 k-points): 36 s on 4 vCPUs (AMD EPYC).", "r²SCAN single point with band energies, 7 runs (8 atoms, 336 k-points): from 19 s (bands at 266 k-points) to 30 s (bands at 625 k-points) on 16 vCPUs (AMD EPYC), summing to 3.0 min.", "BoltzTraP2, band interpolation and Boltzmann transport, 4 runs (8 atoms): from 9 s (4 bands, 92 irreducible k-points) to 20 s (5 bands, 1,704 irreducible k-points) on 4 vCPUs (Intel Xeon), summing to 53 s.", "Together these used 53 vCPU-minutes."]}}